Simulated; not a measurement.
{"formula": "DyAlO3", "space_group": "Pnma", "property": "phonon spectrum", "method": {"name": "harmonic phonons by finite displacements in r²SCAN", "program": "Our DFT code for the forces and phonopy 4.13 for the interpolation, with our own scripts for the force constants and sums", "known_error": "In our tests of r²SCAN on insulators without moments, the highest optical frequency at Γ, without any longitudinal shift, was typically 1.3% from the measured one (91 crystals) and the entropy at 298 K 1.2% (62), with nine in ten within about 6 and 4%, but one soft polar mode was 30% too low."}, "notes": ["The force constants are from frozen waves at 12 distinct wavevectors, on a superlattice that is at least 10 Å across.", "The LO–TO splitting is from Born charges and ε∞ found by perturbation theory in our DFT code with r²SCAN.", "The optical frequencies at Γ are without the shift of the longitudinal modes.", "The sums over the modes are given whether or not the crystal survives to each temperature, and leave out anharmonicity and thermal expansion.", "The sums also lack the part of the 4f electrons that are held in the core.", "An instability between the calculated wavevectors could be missed, as could a weak one to a uniform strain.", "The Debye temperature is that of a Debye spectrum with the same mean frequency, and can lie far from the usual one, which rests on the sound waves.", "The dispersion's lines are in the reciprocal axes of the conventional cell, and run from Γ up to the wave that doubles the primitive cell. A point with * is interpolated, which is least sure for the lowest branches, and can make a real mode imaginary. At ζ = 0 the longitudinal modes have their shift for that direction.", "Wavevectors q are in the reciprocal axes of the conventional cell.", "Our tests of these vibrations against measurement had no crystal with a partly filled 4f shell in the core.", "The remaining notes are on the crystal's structure and ground state.", "Dy is calculated as trivalent, with its 4f electrons held in the core, so their moment and levels are left out. Its PAW file is pslibrary's, regenerated with an added f projector that was set by agreement with VASP.", "The gap in r²SCAN is usually too narrow, but the 4f levels that are left out, above all Pr's and Tb's, can really lie inside a wide gap, and make the real one narrower still."], "caution": "The crystal's structure or ground state is in some doubt; see the notes after the results.", "values": {"has_imaginary_modes": false, "highest_frequency_cm-1": 759, "optical_frequencies_at_gamma_cm-1": [101, 112, 118, 129, 134, 146, 149, 161, 178, 210, 214, 230, 245, 260, 267, 270, 290, 346, 348, 354, 364, 368, 384, 394, 396, 403, 409, 419, 426, 435, 441, 445, 446, 448, 469, 474, 474, 485, 490, 493, 504, 536, 540, 552, 557, 573, 590, 614, 618, 634, 637, 655, 664, 677, 677, 709, 742], "highest_longitudinal_frequency_at_gamma_cm-1": 759, "frequencies_at_zone_boundary_cm-1": {"q = (1/2, 0, 1/2)": [79, 79, 102, 102, 116, 116, 117, 117, 125, 125, 166, 166, 256, 256, 274, 274, 282, 282, 347, 347, 349, 349, 350, 350, 362, 362, 373, 373, 391, 391, 424, 424, 439, 439, 447, 447, 461, 461, 464, 464, 479, 479, 544, 544, 557, 557, 592, 592, 598, 598, 634, 634, 650, 650, 672, 672, 680, 680, 715, 715], "q = (0, 1/2, 0)": [85, 85, 88, 88, 122, 122, 125, 125, 148, 148, 149, 149, 228, 228, 239, 239, 270, 270, 311, 311, 312, 312, 356, 356, 374, 374, 410, 410, 412, 412, 425, 425, 437, 437, 454, 454, 463, 463, 481, 481, 483, 483, 545, 545, 548, 548, 549, 549, 576, 576, 623, 623, 631, 631, 648, 648, 736, 736, 738, 738], "q = (1/2, 1/2, 1/2)": [94, 94, 94, 94, 113, 113, 113, 113, 145, 145, 145, 145, 292, 292, 292, 292, 306, 306, 306, 306, 322, 322, 322, 322, 383, 383, 383, 383, 398, 398, 398, 398, 443, 443, 443, 443, 494, 494, 494, 494, 502, 502, 502, 502, 557, 557, 557, 557, 621, 621, 621, 621, 643, 643, 643, 643, 716, 716, 716, 716], "q = (0, 0, 1/2)": [94, 94, 102, 102, 103, 103, 130, 130, 134, 134, 151, 151, 249, 249, 256, 256, 301, 301, 305, 305, 321, 321, 344, 344, 352, 352, 396, 396, 400, 400, 443, 443, 452, 452, 457, 457, 462, 462, 486, 486, 494, 494, 509, 509, 531, 531, 558, 558, 583, 583, 630, 630, 642, 642, 645, 645, 729, 729, 737, 737], "q = (1/2, 0, 0)": [95, 95, 104, 104, 112, 112, 134, 134, 135, 135, 137, 137, 245, 245, 264, 264, 291, 291, 300, 300, 327, 327, 352, 352, 371, 371, 383, 383, 390, 390, 452, 452, 457, 457, 458, 458, 478, 478, 493, 493, 500, 500, 507, 507, 543, 543, 562, 562, 596, 596, 618, 618, 629, 629, 642, 642, 727, 727, 732, 732], "q = (1/2, 1/2, 0)": [95, 95, 95, 95, 111, 111, 111, 111, 144, 144, 144, 144, 263, 263, 263, 263, 279, 279, 279, 279, 352, 352, 352, 352, 371, 371, 371, 371, 428, 428, 428, 428, 453, 453, 453, 453, 490, 490, 490, 490, 505, 505, 505, 505, 574, 574, 574, 574, 586, 586, 586, 586, 615, 615, 615, 615, 743, 743, 743, 743], "q = (0, 1/2, 1/2)": [98, 98, 108, 108, 113, 113, 120, 120, 128, 128, 140, 140, 247, 247, 265, 265, 289, 289, 304, 304, 332, 332, 334, 334, 373, 373, 378, 378, 411, 411, 439, 439, 443, 443, 455, 455, 481, 481, 482, 482, 499, 499, 501, 501, 555, 555, 573, 573, 579, 579, 592, 592, 629, 629, 638, 638, 740, 740, 748, 748]}, "dispersion_cm-1": {"(ζ, 0, 0)": {"ζ = 0": [0, 0, 0, 101, 112, 118, 130, 134, 146, 149, 161, 178, 210, 214, 245, 260, 267, 270, 281, 290, 348, 350, 354, 364, 368, 387, 394, 396, 403, 409, 419, 428, 435, 441, 445, 448, 469, 474, 474, 485, 490, 493, 504, 536, 540, 552, 552, 573, 590, 614, 614, 618, 637, 655, 664, 677, 677, 709, 742, 742], "ζ = 1/4*": [56, 68, 79, 105, 116, 121, 129, 130, 139, 145, 147, 156, 220, 232, 251, 270, 273, 285, 293, 308, 327, 332, 354, 357, 370, 373, 375, 396, 400, 419, 429, 442, 446, 447, 448, 460, 472, 475, 489, 491, 497, 500, 501, 528, 532, 534, 560, 568, 584, 610, 618, 619, 633, 646, 651, 659, 704, 715, 738, 741], "ζ = 1/2": [95, 95, 104, 104, 112, 112, 134, 134, 135, 135, 137, 137, 245, 245, 264, 264, 291, 291, 300, 300, 327, 327, 352, 352, 371, 371, 383, 383, 390, 390, 452, 452, 457, 457, 458, 458, 478, 478, 493, 493, 500, 500, 507, 507, 543, 543, 562, 562, 596, 596, 618, 618, 629, 629, 642, 642, 727, 727, 732, 732]}, "(0, ζ, 0)": {"ζ = 0": [0, 0, 0, 101, 112, 118, 129, 134, 146, 149, 161, 178, 214, 230, 245, 260, 267, 270, 275, 290, 346, 348, 354, 364, 368, 384, 394, 396, 403, 409, 419, 426, 436, 441, 445, 446, 469, 474, 474, 483, 485, 493, 504, 536, 540, 552, 557, 573, 590, 607, 618, 620, 634, 637, 664, 677, 677, 709, 742, 759], "ζ = 1/4*": [48, 51, 74, 103, 107, 115, 129, 134, 144, 146, 157, 169, 218, 231, 240, 255, 264, 271, 287, 294, 337, 343, 350, 365, 366, 380, 382, 410, 414, 414, 415, 432, 436, 440, 444, 451, 468, 473, 479, 483, 484, 490, 505, 542, 544, 549, 554, 570, 582, 600, 612, 623, 631, 637, 649, 659, 708, 722, 742, 753], "ζ = 1/2": [85, 85, 88, 88, 122, 122, 125, 125, 148, 148, 149, 149, 228, 228, 239, 239, 270, 270, 311, 311, 312, 312, 356, 356, 374, 374, 410, 410, 412, 412, 425, 425, 437, 437, 454, 454, 463, 463, 481, 481, 483, 483, 545, 545, 548, 548, 549, 549, 576, 576, 623, 623, 631, 631, 648, 648, 736, 736, 738, 738]}, "(0, 0, ζ)": {"ζ = 0": [0, 0, 0, 101, 112, 118, 129, 134, 146, 149, 161, 178, 210, 230, 245, 260, 267, 270, 278, 290, 346, 348, 354, 366, 368, 384, 396, 401, 403, 409, 419, 426, 435, 445, 446, 448, 466, 469, 474, 474, 490, 493, 500, 536, 540, 552, 557, 571, 590, 614, 618, 634, 637, 644, 655, 677, 677, 709, 742, 752], "ζ = 1/4": [57, 65, 97, 104, 105, 115, 129, 131, 140, 140, 156, 158, 219, 242, 260, 261, 277, 279, 291, 296, 328, 331, 341, 356, 372, 384, 385, 390, 405, 426, 431, 436, 440, 446, 450, 456, 463, 464, 474, 477, 488, 505, 512, 523, 525, 531, 545, 583, 594, 599, 618, 628, 632, 646, 651, 661, 711, 715, 743, 745], "ζ = 1/2": [94, 94, 102, 102, 103, 103, 130, 130, 134, 134, 151, 151, 249, 249, 256, 256, 301, 301, 305, 305, 321, 321, 344, 344, 352, 352, 396, 396, 400, 400, 443, 443, 452, 452, 457, 457, 462, 462, 486, 486, 494, 494, 509, 509, 531, 531, 558, 558, 583, 583, 630, 630, 642, 642, 645, 645, 729, 729, 737, 737]}}, "density_of_states": {"bin_width_cm-1": 40, "percent_of_modes": [0, 1, 9, 9, 0, 1, 6, 7, 6, 7, 6, 11, 8, 5, 4, 8, 3, 2, 5]}, "mean_frequency_cm-1": 400, "mean_frequency_by_element_cm-1": {"Dy": 140, "Al": 434, "O": 476}, "debye_temperature_of_the_mean_frequency_K": 768, "widest_gap_cm-1": 32, "branch_groups": [{"branches": 12, "range_cm-1": [0, 178], "kinetic_energy_percent": {"Dy": 91}}, {"branches": 48, "range_cm-1": [210, 759], "kinetic_energy_percent": {"O": 74, "Al": 24}}], "zero_point_energy_meV_per_atom": 74.4, "vibrational_free_energy_meV_per_atom": {"50 K": 74, "100 K": 73, "200 K": 66, "298 K": 53, "600 K": -23, "1000 K": -179}, "vibrational_entropy_J_per_K_mol_atoms": {"50 K": 0.9, "100 K": 3.6, "200 K": 10.1, "298 K": 16.5, "600 K": 31.0, "1000 K": 43.0}, "isochoric_heat_capacity_J_per_K_mol_atoms": {"50 K": 2.2, "100 K": 6.0, "200 K": 13.5, "298 K": 18.0, "600 K": 22.8, "1000 K": 24.1}, "isochoric_specific_heat_at_298_K_J_per_g_K": 0.38, "mean_on_site_force_constant_N_per_m": {"Dy": 252, "Al": 326, "O": 235}, "rms_displacement_along_one_axis_at_298_K_Å": {"Dy": 0.06, "Al": 0.055, "O": 0.066}, "rms_displacement_along_one_axis_at_0_K_Å": {"Dy": 0.03, "Al": 0.041, "O": 0.051}, "rms_displacement_by_axis_at_298_K_Å": {"Dy": {"a": 0.06, "b": 0.059, "c": 0.06}, "Al": {"a": 0.057, "b": 0.054, "c": 0.056}, "O": {"a": 0.066, "b": 0.065, "c": 0.066}}}, "structure": {"cell": {"a": 5.319, "b": 7.371, "c": 5.171}, "sites": [["Dy", "4c", 0.0531, 0.25, 0.4874], ["Al", "4a", 0, 0, 0], ["O", "4c", 0.4786, 0.25, 0.5844], ["O", "8d", 0.207, 0.5446, 0.7069]], "relaxed_in": "r²SCAN", "starting_structure": "a calculated one from the Materials Project"}, "ground_state": {"method": "r²SCAN", "program": "our DFT code", "energy_above_hull_meV_per_atom": 0, "magnetic_order_without_4f_moments": "none"}, "notes_on_the_results": {"notes": ["The zone's boundary is listed only where a wave doubles the cell. The softest mode there has 90% of its kinetic energy on Dy. Dy moves furthest.", "The remaining notes are on the crystal's structure and ground state.", "Learned potentials relaxed some other structures of this formula and put them higher, and DFT didn't calculate them, so one may still be lower."]}, "run_times": {"this_property": ["Our DFT code, r²SCAN single point, 21 runs (20 atoms, 64 k-points): 12 to 31 s each on 4 vCPUs (AMD EPYC), summing to 7.7 min.", "Our DFT code, r²SCAN single point, 94 runs: from 13 s (40 atoms, 32 k-points) to 96 s (80 atoms, 16 k-points) on 16 vCPUs, summing to 40 min.", "Our DFT code, r²SCAN DFPT permittivity and Born charges with their ground state (20 atoms, 54 k-points, 96-point k-mesh for the field's response in a reduced basis): 84 s on 16 vCPUs (AMD EPYC).", "phonopy, phonon spectrum and thermal properties from given force constants (20 atoms): 6 s on 4 vCPUs (AMD EPYC).", "phonopy, phonon density of states from given force constants (20 atoms): 4 s on 4 vCPUs (AMD EPYC).", "phonopy, phonon dispersion from given force constants (20 atoms): 2 s on 4 vCPUs (AMD EPYC).", "Together these used 11 vCPU-hours."]}}